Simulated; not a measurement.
{"formula": "Cs2UAs2O9", "space_group": "Pmmn", "property": "relaxed structure and formation energy", "method": {"name": "r²SCAN", "program": "dft", "known_error": "On compounds of Pa to Cm in our tests, with or without rVV10, it missed over 50 measured formation enthalpies by 0.07 to 0.08 eV per atom and 147 volumes by 2.2% on average. Its competing phases and elements may have used any of our builds. Put on one zero, their energies agreed within 0.13 meV per atom in nine of ten, but about one magnetic run in fifty ended in another state."}, "notes": ["A learned potential took the relaxation's first steps, and DFT finished it. No distortion of lower symmetry was looked for, except any that an order of spins or orbitals brings, so the crystal may be unstable against one.", "The values with spin–orbit coupling rest on a further run, with no atom moved. All the others leave it out. With Pa to Cm we haven't tested the coupling's effect on the formation energy against measurement, and it can differ much between functionals and between programs.", "The hull is built from a list of measured and predicted phases of these elements, in the same method. Most of those were relaxed by a learned potential and then loosely by DFT, which in a few left the potential's cell as it was.", "In our tests the cohesive energies of Th to Cm missed by up to 1 eV per atom.", "A label such as Cs1 counts that element's sites, in the structure's order.", "The formation energy is relative to bcc Cs, α-U, black As (not its usual form) and O₂ molecules.", "Our list of phases has no other structure of this formula, so none was compared.", "Uranium has no stable isotope, so this crystal is radioactive.", "Where empty 5f levels set the gap, that in r²SCAN can be far narrower than a hybrid functional's, and we haven't tested it against measurement.", "With spin–orbit coupling a gap in r²SCAN is usually too narrow, so it needn't be nearer the real one than the gap without."], "caution": "Some of these results are doubtful; see the notes after them.", "values": {"formation_energy_eV_per_atom": -2.195, "energy_above_hull_meV_per_atom": 0, "cohesive_energy_eV_per_atom": 4.92, "band_gap_eV": 2.79, "gap_is_direct": true, "least_direct_gap_eV": 2.79, "density_g_per_cm3": 4.88, "volume_Å3_per_atom": 19.39, "magnetic_order": "none", "formation_energy_with_spin_orbit_eV_per_atom": -2.203, "band_gap_with_spin_orbit_eV": 2.52, "least_direct_gap_with_spin_orbit_eV": 2.52, "dimensions_of_bonding": 3, "is_polar": false, "nearest_neighbours_Å": {"As–O": 1.63, "U–O": 1.79, "Cs–O": 3.06}, "neighbours": {"Cs1": "10 O at 3.12 to 3.46 Å", "Cs2": "8 O at 3.06 to 3.46 Å [4 more O at 3.81 to 3.86 Å]", "U": "6 O (2 at 1.79, 2 at 2.29 and 2 at 2.30 Å, the nearest two 180° apart) [UO₆ octahedron, uneven bonds]", "As1 and As2": "4 O at 1.63 to 1.78 Å [AsO₄ tetrahedron, angles 100 to 117°]", "O1 and O2": "2 As at 1.77 to 1.78 Å (130° apart) and 2 Cs at 3.31 to 3.35 Å", "O3 and O4": "1 As at 1.63 Å and 3 Cs at 3.06 to 3.20 Å", "O5": "1 U at 1.79 Å and 1 Cs at 3.12 Å", "O6 and O7": "1 As at 1.69 Å, 1 U at 2.29 to 2.30 Å and 2 Cs at 3.33 to 3.46 Å"}, "lowest_mixture_of_other_formulas": [{"formula": "Cs6U5O12(AsO4)4", "space_group": "P-1", "share_of_atoms": 0.614, "formation_energy_eV_per_atom": -2.54, "structure_is_from": "the Materials Project"}, {"formula": "CsAsO3", "space_group": "P2_1/c", "share_of_atoms": 0.214, "formation_energy_eV_per_atom": -1.674, "structure_is_by_analogy": true}, {"formula": "CsAs3O8", "space_group": "C2/c", "share_of_atoms": 0.171, "formation_energy_eV_per_atom": -1.452, "structure_is_from": "the Materials Project"}], "energy_above_that_mixture_meV_per_atom": -27}, "measured": ["Measured at an unlisted temperature: a = 13.017 Å, b = 13.267 Å and c = 6.185 Å (Yu et al., Dalton Transactions, 2015; COD 7037249). The relaxed volume is 1.7% larger. In the measured cell, the relaxed fractional coordinates put every atom within 0.05 Å of its measured place.", "Measured: volume 19.07 Å³/atom (293 K, diffraction)."], "structure": {"origin_choice": 2, "cell": {"a": 13.048, "b": 13.325, "c": 6.247}, "sites": [["Cs", "4e", 0.25, 0.0741, 0.4856], ["Cs", "4f", 0.5734, 0.25, 0.4924], ["U", "4c", 0, 0, 0], ["As", "4e", 0.25, 0.6293, 0.9999], ["As", "4f", 0.1263, 0.25, 0.9918], ["O", "2a", 0.25, 0.25, 0.1118], ["O", "2b", 0.25, 0.75, 0.119], ["O", "4e", 0.25, 0.633, 0.7383], ["O", "4f", 0.1312, 0.25, 0.7305], ["O", "8g", 0.0526, 0.0144, 0.7368], ["O", "8g", 0.0713, 0.149, 0.1093], ["O", "8g", 0.1453, 0.5791, 0.1183]], "relaxed_in": "r²SCAN", "before_relaxation": {"source": "a measured one from the Crystallography Open Database", "space_group": "Pmmn", "origin_choice": 2, "cell": {"a": 13.017, "b": 13.267, "c": 6.185}, "sites": [["Cs", "4e", 0.25, 0.0747, 0.4833], ["Cs", "4f", 0.5736, 0.25, 0.4938], ["U", "4c", 0, 0, 0], ["As", "4e", 0.25, 0.6292, 0.9977], ["As", "4f", 0.1265, 0.25, 0.9914], ["O", "2a", 0.25, 0.25, 0.107], ["O", "2b", 0.25, 0.75, 0.112], ["O", "4e", 0.25, 0.6316, 0.7349], ["O", "4f", 0.1303, 0.25, 0.7268], ["O", "8g", 0.0499, 0.0141, 0.734], ["O", "8g", 0.0724, 0.149, 0.1086], ["O", "8g", 0.1458, 0.5795, 0.1157]]}}, "notes_on_the_results": {"notes": ["Through its 6 O, U shares corners with 4 As. Through its 4 O, each As shares corners with 2 U and 1 As (As–O–As 130°). That count leaves out Cs.", "The relaxed crystal is itself among the listed phases, one from the Materials Project, and the Materials Project or the COD lists a sample in its space group.", "No moments survive from a start with parallel spins.", "The band gap is direct, at Γ. The conduction bands are as low at the zone-boundary point k = (0, 0, 0.5), to within 0.01 eV. Here k is in the reciprocal axes of the conventional cell.", "Its band edges weren't searched for again with spin–orbit coupling, so its gap with that may be too wide."]}, "run_times": {"relaxation_and_ground_state": ["The learned potential PET-OMat, first guess at the structure, which DFT may not use (56 atoms): 13 s on 4 vCPUs (AMD EPYC).", "r²SCAN single point, 2 runs (56 atoms): 22 s (32 k-points) and 26 s (8 k-points, spin-polarised) on 16 vCPUs (AMD EPYC).", "r²SCAN single point (56 atoms, 8 k-points): 37 s on 4 vCPUs (AMD EPYC).", "r²SCAN relaxation (56 atoms, 8 k-points, 8 steps): 2.9 min on 16 vCPUs (AMD EPYC).", "r²SCAN single point with band energies, 2 runs (56 atoms, 8 k-points): 24 s (bands at 15 k-points) and 47 s (bands at 39 k-points) on 16 vCPUs (AMD EPYC).", "r²SCAN+SOC single point with band energies (56 atoms, 8 k-points, bands at 11 k-points): 75 s on 16 vCPUs (AMD EPYC).", "Together these used 1.7 vCPU-hours."]}}